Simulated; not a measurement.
{"title": "Sb in place of Si, by its depth in Si(001)-2×1, with its top two layers of Ge", "sort": "surface segregation", "process": "epitaxy on Si from the vapour, or its doping, pretreatment or contamination", "equation": "Sb (deep) + Si (shallow) → Sb (shallow) + Si (deep)", "surface": "Si(001)-2×1, with its top two layers of Ge: rows of dimers, eight to a cell. It is clean.", "series": [{"series": "surface segregation, as the dopant changes (crystal: Si; face: (001)-2×1; cover: none; top layers: with its top two layers of Ge; where the dopant replaces only Si, whose outermost layer is the buried third one)", "what_changes": "the dopant", "here": "Sb"}, {"series": "surface segregation, as the top layers change (dopant: Sb; crystal: Si; face: (001)-2×1; cover: none)", "what_changes": "the top layers", "here": "with its top two layers of Ge, where the dopant replaces only Si, whose outermost layer is the buried third one"}], "method": {"slab": "The slab has 14 atomic layers, and was built at the bulk's r²SCAN+rVV10 lattice constants. Its lowest two layers are held, as is the underside's ending of H. The top's reconstruction and cover were chosen, and weren't tested against others. The dopant was relaxed from the lattice's sites. No other form, such as an interstitial, was searched for. For this record DFT relaxed all but the 64 held atoms of the slab's 256 (Ge₃₂Si₁₉₁SbH₃₂), in a periodic cell of 15.37 by 15.37 Å at 90° (2.36 nm²) that is 32.5 Å high.", "dft": "Plane-wave PAW DFT in our DFT code, with a cutoff of 510 eV (around which the plane waves fade out), the single k-point (0.25, 0.25), Gaussian smearing of 0.02 eV and a dipole correction. Structures were converged on r²SCAN+rVV10's own forces, to 0.03 eV/Å unless a doubt says otherwise, by our optimiser, in which a learned potential only chooses the next point. Each energy is then a single point with a search for lower electronic states, magnetic ones included. The values in HSE06-D3(BJ), rev-vdW-DF2 and RPBE are such single points on r²SCAN+rVV10's structures, and not those methods' own minima or saddles. RPBE has no dispersion term, so can put a state that dispersion binds, as it does a large adsorbed molecule, far too high. The values on a finer k-mesh are single points on the same structures.", "search": "Each slab was relaxed by DFT from the built lattice, with no search for rebuilt forms, so a lower form may exist.", "warnings": "The optimiser's points go through the program's interface for dynamics, which can warn of a trajectory's energy whenever the search jumps to an unrelated structure. A real change of electronic state at a given structure shows against its single point, and is then listed as a doubt."}, "known_errors": ["This sort of step missed our check against measurements. Against 6 measured segregation enthalpies on Si(001) and Ge(001), r²SCAN+rVV10 was off by 0.29 eV on average (53% of their mean size), and too low in 4. On the same structures the error was 0.30 eV (53%) in HSE06-D3(BJ), 0.26 eV (47%) in rev-vdW-DF2, 0.28 eV (51%) in RPBE. Of 9 differences over 0.3 eV between those cases, r²SCAN+rVV10 had the right sign in 8, and was off by 0.39 eV (72%) on average. The references are all one laboratory's, from growth that may not have reached equilibrium, and no compound was checked.", "On our structures, mostly of non-metals, VASP's single points repeated 133 of r²SCAN+rVV10's barriers to 0.008 eV on average (1% of their mean size), and 159 reaction energies to 0.012 eV (1%). A finer k-mesh moved such values by under 0.01 eV on average (under 1%), and by 0.17 eV at most.", "Segregation energies can depend more on the k-mesh than that average, where the dopant gives a carrier. A dopant can also give its carrier to the surface's own states, and its energy then needn't have levelled off by the deep reference's layer.", "Energies are electronic ones, extrapolated to no smearing, with no zero-point, thermal or entropy terms and no spin–orbit coupling. They hold for this slab and coverage, and the slab's size wasn't varied for this case."], "doubts": ["Some of these results are doubtful; see the notes after them."], "values": [{"quantity": "segregation energy to the third atomic layer (between the dimer rows)", "definition": "The neutral slab's energy with the Sb atom there, less that with it in the ninth atomic layer, so it's negative where the shallower site is favoured. There is one Sb atom to 236 Å² of the face, so neither state is the dilute bulk's. A state whose carrier was spread out was also relaxed from the structure and moments of one in which it's trapped.", "eV": {"r²SCAN+rVV10": -0.45, "HSE06-D3(BJ)": -0.45, "rev-vdW-DF2": -0.4, "RPBE": -0.47, "r²SCAN+rVV10 on a finer k-mesh": -0.37}, "agreement": "The slab's 3 methods with dispersion agree on the sign, and span 0.05 eV, or 11% of r²SCAN+rVV10's value. RPBE, without dispersion, has the same sign as r²SCAN+rVV10."}, {"quantity": "segregation energy to the third atomic layer (under a dimer row)", "definition": "As for the value before, at this site.", "eV": {"r²SCAN+rVV10": -0.46, "HSE06-D3(BJ)": -0.45, "rev-vdW-DF2": -0.44, "RPBE": -0.51, "r²SCAN+rVV10 on a finer k-mesh": -0.39}, "agreement": "The slab's 3 methods with dispersion agree on the sign, and span 0.02 eV, or 4% of r²SCAN+rVV10's value. RPBE, without dispersion, has the same sign as r²SCAN+rVV10."}, {"quantity": "segregation energy to the fourth atomic layer (between the dimer rows)", "definition": "As for the value before, at this site.", "eV": {"r²SCAN+rVV10": -0.36, "HSE06-D3(BJ)": -0.38, "rev-vdW-DF2": -0.29, "RPBE": -0.35, "r²SCAN+rVV10 on a finer k-mesh": -0.29}, "agreement": "The slab's 3 methods with dispersion agree on the sign, and span 0.09 eV, or 25% of r²SCAN+rVV10's value. RPBE, without dispersion, has the same sign as r²SCAN+rVV10."}, {"quantity": "segregation energy to the fourth atomic layer (under a dimer row)", "definition": "As for the value before, at this site.", "eV": {"r²SCAN+rVV10": -0.2, "HSE06-D3(BJ)": -0.19, "rev-vdW-DF2": -0.19, "RPBE": -0.19, "r²SCAN+rVV10 on a finer k-mesh": -0.19}, "agreement": "The slab's 3 methods with dispersion agree on the sign, and span 0.01 eV, or 5% of r²SCAN+rVV10's value. RPBE, without dispersion, has the same sign as r²SCAN+rVV10."}, {"quantity": "segregation energy to the sixth atomic layer", "definition": "As for the value before, at this site.", "eV": {"r²SCAN+rVV10": -0.16, "HSE06-D3(BJ)": -0.2, "rev-vdW-DF2": -0.1, "RPBE": -0.17, "r²SCAN+rVV10 on a finer k-mesh": -0.09}, "agreement": "The slab's 3 methods with dispersion agree on the sign, and span 0.10 eV, or 62% of r²SCAN+rVV10's value. RPBE, without dispersion, has the same sign as r²SCAN+rVV10."}], "notes": ["HSE06-D3(BJ)'s values are less sure, since the program warned of the state “Sb in the fourth atomic layer (under a dimer row)” and the state “Sb in the ninth atomic layer” (gap may close)."], "states": {"about": "All of these are r²SCAN+rVV10's, unless a key names another method. An atom's number is its place in the cell, and a bonded neighbour is any atom within about 1.3 times the sum of the covalent radii, which at a saddle can be a mere contact. Bader's charges are left out where their basins were doubtful, and on a slab with covalent bonds between like atoms, where their signs can mislead. Löwdin's are on another scale, and are too positive by the electrons that their orbitals miss, as their mean shows. Atoms' moments are Hirshfeld's. A slab's gap and edges are those of the whole thin slab at its k-points, surface states and underside included, so they aren't the material's own. Those points omit Γ, so they can overstate even the slab's gap, and serve only to compare states. The dipole is the whole cell's, and is positive where its positive end is on top.", "each": [{"state": "Sb in the third atomic layer (between the dimer rows)", "formula": "Ge₃₂Si₁₉₁SbH₃₂", "forms_relaxed_by_dft": 3, "bonded_neighbours_Å": {"Sb38": "Si54 2.58, Si58 2.59, Ge22 2.61, Ge23 2.62"}, "loewdin_charges_e": {"Sb38": 0.37, "mean of all atoms": 0.04}, "moments_muB": {"cell": 1.0, "Ge11": 0.54}, "gap_eV": {"r²SCAN+rVV10": 0.47, "HSE06-D3(BJ)": 0.78}, "band_edges_from_the_vacuum_eV": {"r²SCAN+rVV10": {"highest_filled": -4.84, "lowest_empty": -4.37}, "HSE06-D3(BJ)": {"highest_filled": -4.9, "lowest_empty": -4.12}}, "dipole_e_Å": -0.17, "positions_Å": "Ge22 3.59 5.91 23.51; Ge23 7.99 5.70 23.57; Sb38 5.81 5.76 22.14; Si54 5.75 3.72 20.56; Si58 5.79 7.82 20.57"}, {"state": "Sb in the third atomic layer (under a dimer row)", "formula": "Ge₃₂Si₁₉₁SbH₃₂", "forms_relaxed_by_dft": 2, "bonded_neighbours_Å": {"Sb39": "Si55 2.55, Si59 2.56, Ge23 2.63, Ge24 2.68, Ge8 3.15"}, "loewdin_charges_e": {"Sb39": 0.35, "mean of all atoms": 0.04}, "moments_muB": {"cell": 1.0, "Ge11": 0.54}, "gap_eV": {"r²SCAN+rVV10": 0.57, "HSE06-D3(BJ)": 0.88}, "band_edges_from_the_vacuum_eV": {"r²SCAN+rVV10": {"highest_filled": -4.91, "lowest_empty": -4.34}, "HSE06-D3(BJ)": {"highest_filled": -4.97, "lowest_empty": -4.09}}, "dipole_e_Å": -0.17, "positions_Å": "Ge8 10.55 3.88 24.24; Ge23 7.60 5.70 23.63; Ge24 11.62 5.97 23.62; Sb39 9.58 5.75 21.90; Si55 9.61 3.71 20.37; Si59 9.63 7.83 20.40"}, {"state": "Sb in the fourth atomic layer (between the dimer rows)", "formula": "Ge₃₂Si₁₉₁SbH₃₂", "forms_relaxed_by_dft": 3, "bonded_neighbours_Å": {"Sb58": "Si75 2.57, Si74 2.58, Si42 2.58, Si38 2.58"}, "loewdin_charges_e": {"Sb58": 0.34, "mean of all atoms": 0.04}, "moments_muB": {"cell": 1.0, "Ge11": 0.54}, "gap_eV": {"r²SCAN+rVV10": 0.43, "HSE06-D3(BJ)": 0.72}, "band_edges_from_the_vacuum_eV": {"r²SCAN+rVV10": {"highest_filled": -4.82, "lowest_empty": -4.39}, "HSE06-D3(BJ)": {"highest_filled": -4.87, "lowest_empty": -4.15}}, "dipole_e_Å": -0.26, "positions_Å": "Si38 5.79 5.59 22.20; Si42 5.79 9.78 22.20; Sb58 5.79 7.69 20.69; Si74 3.75 7.69 19.11; Si75 7.81 7.69 19.10"}, {"state": "Sb in the fourth atomic layer (under a dimer row)", "formula": "Ge₃₂Si₁₉₁SbH₃₂", "forms_relaxed_by_dft": 2, "bonded_neighbours_Å": {"Sb59": "Si76 2.55, Si75 2.55, Si43 2.57, Si39 2.57"}, "loewdin_charges_e": {"Sb59": 0.32, "mean of all atoms": 0.04}, "moments_muB": {"cell": 1.0, "Ge8": 0.16, "Ge16": 0.16}, "gap_eV": {"r²SCAN+rVV10": 0.17, "HSE06-D3(BJ)": 0.28}, "band_edges_from_the_vacuum_eV": {"r²SCAN+rVV10": {"highest_filled": -4.5, "lowest_empty": -4.32}, "HSE06-D3(BJ)": {"highest_filled": -4.37, "lowest_empty": -4.08}}, "dipole_e_Å": -0.2, "positions_Å": "Si39 9.62 5.57 22.00; Si43 9.62 9.80 22.00; Sb59 9.62 7.69 20.55; Si75 7.51 7.69 19.10; Si76 11.73 7.69 19.12"}, {"state": "Sb in the sixth atomic layer", "formula": "Ge₃₂Si₁₉₁SbH₃₂", "forms_relaxed_by_dft": 3, "bonded_neighbours_Å": {"Sb87": "Si102 2.55, Si75 2.56, Si71 2.56, Si103 2.56"}, "loewdin_charges_e": {"Sb87": 0.34, "mean of all atoms": 0.04}, "moments_muB": {"cell": 1.0, "Ge11": 0.53}, "gap_eV": {"r²SCAN+rVV10": 0.4, "HSE06-D3(BJ)": 0.68}, "band_edges_from_the_vacuum_eV": {"r²SCAN+rVV10": {"highest_filled": -4.79, "lowest_empty": -4.4}, "HSE06-D3(BJ)": {"highest_filled": -4.84, "lowest_empty": -4.16}}, "dipole_e_Å": -0.46, "positions_Å": "Si71 7.65 3.68 19.35; Si75 7.67 7.86 19.35; Sb87 7.66 5.77 17.87; Si102 5.61 5.77 16.36; Si103 9.77 5.77 16.41"}, {"state": "Sb in the ninth atomic layer", "formula": "Ge₃₂Si₁₉₁SbH₃₂", "forms_relaxed_by_dft": 3, "bonded_neighbours_Å": {"Sb139": "Si122 2.55, Si151 2.55, Si155 2.55, Si123 2.56"}, "loewdin_charges_e": {"Sb139": 0.34, "mean of all atoms": 0.04}, "moments_muB": {"cell": 1.0}, "gap_eV": {"r²SCAN+rVV10": 0.1, "HSE06-D3(BJ)": 0.16}, "band_edges_from_the_vacuum_eV": {"HSE06-D3(BJ)": {"highest_filled": -4.28, "lowest_empty": -4.13}}, "dipole_e_Å": -0.66, "positions_Å": "Si122 5.60 7.69 15.24; Si123 9.78 7.69 15.28; Sb139 7.70 7.69 13.79; Si151 7.69 5.61 12.31; Si155 7.69 9.77 12.31"}]}, "notes_on_the_results": {"doubts": ["In the deep reference the dopant's carrier is spread out, while with the dopant in some shallower sites it's trapped on one other atom. Those values include that trapping, which a hybrid tends to favour.", "As DFT relaxed the state “Sb in the third atomic layer (under a dimer row)”, Ge11–Sb39 parted.", "The slab is bonded otherwise in the state “Sb in the third atomic layer (under a dimer row)” than in “Sb in the ninth atomic layer” (Ge8–Sb39 formed), so the energy between them includes that rebuilding.", "In the deep reference the dopant's carrier lies mostly on atoms of the surface. So that is no neutral dopant in the bulk, and each value depends on the reference's depth, through the two charges' attraction."]}, "run_times": ["r²SCAN+rVV10 relaxation in our DFT code, with the learned potential PET-MAD choosing the steps, 15 runs (256 atoms): 590 to 2,279 s each on 16 vCPUs (AMD EPYC, Intel Xeon).", "r²SCAN+rVV10 single point in our DFT code, with a search for lower electronic states, 16 runs (256 atoms): 378 to 2,705 s each on 16 vCPUs (AMD EPYC, Intel Xeon, Intel Xeon 6975P-C).", "a run of our DFT code that needed more memory (256 atoms): 1,670 s on 16 vCPUs (Intel Xeon).", "r²SCAN+rVV10 relaxation in our DFT code, with the learned potential PET-MAD choosing the steps (256 atoms): 859 s on 32 vCPUs (AMD EPYC).", "rev-vdW-DF2 single point in our DFT code, with a search for lower electronic states, 6 runs (256 atoms): 361 to 947 s each on 16 vCPUs (AMD EPYC, Intel Xeon, Intel Xeon 6975P-C).", "RPBE single point in our DFT code, with a search for lower electronic states, 6 runs (256 atoms): 309 to 588 s each on 16 vCPUs (AMD EPYC, Intel Xeon).", "HSE06-D3(BJ) single point in our DFT code, with a search for lower electronic states, 6 runs (256 atoms): 41 to 51 s each on one H100.", "a run of our DFT code that needed more memory, 6 runs (256 atoms): 724 to 1,182 s each on 60 vCPUs (AMD EPYC).", "r²SCAN+rVV10 single point in our DFT code, with a search for lower electronic states, 6 runs (256 atoms): 854 to 1,088 s each on 32 vCPUs (AMD EPYC)."]}